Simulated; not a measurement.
{"formula": "Hf2TiN3", "space_group": "I4/mmm", "property": "relaxed structure and formation energy", "method": {"name": "r²SCAN", "program": "dft", "known_error": "On compounds other than oxides and halides in our tests, it missed measured formation enthalpies by 0.06 eV per atom and volumes by 1.6% on average. Its competing phases and elements may have used one too. Put on one zero, their energies agreed within 0.13 meV per atom in nine of ten, but about one magnetic run in fifty ended in another state."}, "notes": ["A learned potential took the relaxation's first steps, and DFT finished it. No distortion of lower symmetry was looked for, except any that an order of spins or orbitals brings, so the crystal may be unstable against one.", "The values with spin–orbit coupling rest on a further run, with no atom moved. All the others leave it out.", "The hull is built from a list of measured and predicted phases of these elements, in the same method. Most of those were relaxed by a learned potential and then loosely by DFT, which in a few left the potential's cell as it was.", "In our tests the cohesive energies of 22 transition metals missed by 0.4 eV per atom on average, and a compound carries its elements' errors in proportion.", "The states at the Fermi level are averaged over about 0.1 eV.", "A label such as N1 counts that element's sites, in the structure's order.", "The formation energy is relative to hcp Hf, ω-Ti (lower in r²SCAN than its usual form) and N₂ molecules.", "Our list of phases has no other structure of this formula, so none was compared."], "values": {"formation_energy_eV_per_atom": -1.895, "energy_above_hull_meV_per_atom": 31, "cohesive_energy_eV_per_atom": 7.19, "band_gap_eV": 0.0, "states_at_fermi_level_per_eV_per_atom": 0.34, "unenhanced_sommerfeld_coefficient_mJ_per_K2_per_mol_of_atoms": 0.81, "density_g_per_cm3": 11.21, "volume_Å3_per_atom": 11.03, "magnetic_order": "none", "formation_energy_with_spin_orbit_eV_per_atom": -1.892, "band_gap_with_spin_orbit_eV": 0.0, "states_at_fermi_level_with_spin_orbit_per_eV_per_atom": 0.34, "dimensions_of_bonding": 3, "is_polar": false, "nearest_neighbours_Å": {"Hf–N": 2.13, "Ti–N": 2.22}, "neighbours": {"Hf": "6 N (1 at 2.13, 4 at 2.22 and 1 at 2.33 Å), 4 Ti at 3.08 Å and 8 Hf (4 at 3.14 and 4 at 3.30 Å) [HfN₆ octahedron]", "Ti": "6 N (4 at 2.22 and 2 at 2.25 Å), 8 Hf at 3.08 Å and 4 Ti at 3.14 Å [TiN₆ octahedron]", "N1": "2 Hf at 2.13 Å and 4 Ti at 2.22 Å", "N2": "5 Hf (4 at 2.22 and 1 at 2.33 Å) and 1 Ti at 2.25 Å"}, "lowest_mixture_of_other_formulas": [{"formula": "HfN", "space_group": "P6_3/mmc", "share_of_atoms": 0.667, "formation_energy_eV_per_atom": -1.918, "structure_is_from": "OQMD"}, {"formula": "TiN", "space_group": "Fm-3m", "share_of_atoms": 0.333, "formation_energy_eV_per_atom": -1.943, "structure_is_from": "the Materials Project"}], "energy_above_that_mixture_meV_per_atom": 31}, "structure": {"cell": {"a": 3.142, "c": 13.412}, "sites": [["Hf", "4e", 0, 0, 0.341], ["Ti", "2a", 0, 0, 0], ["N", "2b", 0, 0, 0.5], ["N", "4e", 0, 0, 0.1675]], "relaxed_in": "r²SCAN", "before_relaxation": {"source": "a calculated one from the Alexandria database", "space_group": "I4/mmm", "cell": {"a": 3.153, "c": 13.439}, "sites": [["Hf", "4e", 0, 0, 0.3405], ["Ti", "2a", 0, 0, 0], ["N", "2b", 0, 0, 0.5], ["N", "4e", 0, 0, 0.1673]]}}, "notes_on_the_results": {"notes": ["The HfN in the mixture lies 39 meV per atom below a measured form, which is in space group Fm-3m (COD 1539063).", "The relaxed crystal is itself among the listed phases, one from Alexandria.", "Weak moments appear on a coarse mesh of k-points, but not on the finest."]}, "run_times": {"relaxation_and_ground_state": ["The learned potential PET-MAD, first guess at the structure, which DFT may not use (6 atoms): 10 s on 4 vCPUs (Intel Xeon).", "r²SCAN single point, 12 runs: from 6 s (6 atoms, 128 k-points, spin-polarised) to 52 s (12 atoms, 288 k-points, spin-polarised, light settings) on 4 vCPUs, summing to 4.2 min.", "r²SCAN single point (12 atoms, 800 k-points, spin-polarised): 16 s on 16 vCPUs (Intel Xeon).", "r²SCAN relaxation, 2 runs (6 atoms, 576 k-points, spin-polarised, 5 steps): 12 to 17 s each on 4 vCPUs.", "r²SCAN single point with band energies (6 atoms, 675 k-points, bands at 283 k-points): 16 s on 4 vCPUs (Intel Xeon 6975P-C).", "r²SCAN single point with density of states (6 atoms, 243 k-points, 1,944-point k-mesh for the density of states): 18 s on 4 vCPUs (AMD EPYC 7R13).", "r²SCAN+SOC single point with density of states (6 atoms, 243 k-points, 1,944-point k-mesh for the density of states): 37 s on 4 vCPUs (Intel Xeon Platinum 8259CL).", "Together these used 28 vCPU-minutes."]}}